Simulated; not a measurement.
{"formula": "RuPd2Pt8", "space_group": "C2/m", "property": "electric field gradients and quadrupole couplings", "method": {"name": "r²SCAN", "program": "our DFT code", "known_error": "These runs use our DFT code's usual PAW data, as the ground state did."}, "notes": ["The gradients are for atoms at rest. Vzz is the tensor's principal value of largest size. A coupling is the size of eQVzz/h, for the isotope's tabulated quadrupole moment Q (Stone, IAEA, INDC(NDS)-0833, 2021). A site's number counts its element's sites in the structure's order.", "Spin–orbit coupling is left out, which can move the gradients at and beside Pt. In our tests it moved some heavy elements' by next to nothing, and Bi's in Bi₂Se₃ by over half.", "The gradients are those of the magnetic state, whose order, uneven filling of the orbitals or slight distortion can give a site a gradient or an asymmetry that the structure's symmetry forbids. Where it makes a site's atoms differ, the largest is given. An NQR line leaves out the hyperfine field of that order, which would split it.", "The remaining notes are on the crystal's structure and ground state.", "The magnetic orders were compared without spin–orbit coupling, which is strong on Ru, and can change which is lowest.", "r²SCAN can give a metal moments that are too large, or that the real one lacks, and can choose the wrong order."], "caution": "Some of these results are doubtful; see the notes after them.", "values": {"sites": {"Ru": {"Vzz_1e21_V_per_m2": -1.24, "asymmetry": 0.15, "isotope": "101Ru", "quadrupole_coupling_size_MHz": 13.8, "highest_NQR_line_MHz": 4.11}, "Pd": {"Vzz_1e21_V_per_m2": -0.7, "asymmetry": 0.97, "isotope": "105Pd", "quadrupole_coupling_size_MHz": 11.2, "highest_NQR_line_MHz": 2.98}, "Pt1": {"Vzz_1e21_V_per_m2": 1.87, "asymmetry": 0.02, "Vzz_axis": "along its bonds to Pt and Ru"}, "Pt2": {"Vzz_1e21_V_per_m2": -0.89, "asymmetry": 0.54, "Vzz_axis": "towards a neighbouring Pt"}, "Pt3": {"Vzz_1e21_V_per_m2": -1.65, "asymmetry": 0.92, "Vzz_axis": "at 72° to its shortest bond (to Pt)"}, "Pt4": {"Vzz_1e21_V_per_m2": 1.32, "asymmetry": 0.65, "Vzz_axis": "along b"}}}, "structure": {"cell": {"a": 14.176, "b": 3.919, "c": 6.217, "beta": 105.24}, "sites": [["Ru", "2a", 0, 0, 0], ["Pd", "4i", 0.2746, 0, 0.3668], ["Pt", "4i", 0.0899, 0, 0.4451], ["Pt", "4i", 0.1807, 0, 0.9099], ["Pt", "4i", 0.3657, 0, 0.824], ["Pt", "4i", 0.4549, 0, 0.2713]], "relaxed_in": "r²SCAN", "starting_structure": "a calculated one from the Alexandria database"}, "ground_state": {"method": "r²SCAN", "program": "our DFT code", "energy_above_hull_meV_per_atom": 11, "magnetic_order": "ferromagnetic"}, "notes_on_the_results": {"notes": ["At Pt2, a coarser mesh of k-points changes the gradient by 12%.", "At Pt4, a coarser mesh of k-points changes the gradient by 6%.", "By Löwdin's projections in our DFT code, Pt1's d orbitals hold 8.95 electrons, and dxy + dx²−y² − (dxz + dyz)/2 − dz² is +0.03, with z along the axis of Vzz; Pt3's d orbitals hold 8.92 electrons, and dxy + dx²−y² − (dxz + dyz)/2 − dz² is 0.00, with z along the axis of Vzz; Pt4's d orbitals hold 8.91 electrons, and dxy + dx²−y² − (dxz + dyz)/2 − dz² is +0.01, with z along the axis of Vzz. These counts move charge from anions to cations, so they compare only between sites with like neighbours, and to about 0.03 electron. A positive imbalance makes Vzz more positive, but uneven p orbitals, which aren't counted, often outweigh it.", "The gradient at Pd, Pt1, Pt2, Pt3 and Pt4 is what is left of large parts that cancel. In our repeats of gradients over 0.3 × 10²¹ V/m² that passed our other checks, our DFT code's and VASP's sizes differed by over a quarter at 3 of 36 sites of Pd.", "At Ru and Pd, a coarser mesh of k-points may change the gradient by up to a quarter, or by 0.04 × 10²¹ V/m² where it is small.", "We haven't compared a gradient at Pt1, Pt2, Pt3 and Pt4 with measurement, so the known error doesn't cover it.", "Where the asymmetry is near 1, Vzz's sign and axis say little."]}, "run_times": {"this_property": ["Our DFT code, r²SCAN single point with electric field gradients (11 atoms, 1,250 k-points, spin-polarised): 2.9 min on 16 vCPUs (Intel Xeon).", "Our DFT code, r²SCAN single point with electric field gradients on a coarser k-mesh as a check (11 atoms, 600 k-points, spin-polarised): 50 s on 16 vCPUs (Intel Xeon).", "Our DFT code, r²SCAN single point (11 atoms, 640 k-points, spin-polarised): 2.2 min on 16 vCPUs (Intel Xeon).", "Together these used 95 vCPU-minutes."]}}